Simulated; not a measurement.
{"title": "On amorphous Al₂O₃ with 7.2 F per nm², one Al atom takes 1 Br in exchange for the surface's halide", "sort": "ligand exchange", "process": "A model of a step in thermal atomic layer etching. Materials and reagents are varied systematically, so this pair needn't be a known or workable etch.", "surface": "amorphous Al₂O₃ with 7.2 F per nm². The reacting atom is one of the top Al atoms, chosen for its bonds to F. It starts with 2 O and 2 F as neighbours, of which 1 F is terminal.", "notation": "Each energy is that of its equation's right side less the left, so it's negative where energy is released. What isn't in square brackets is a gas.", "series": [{"series": "On fluorides and fluorinated surfaces, a metal atom takes 1 Br in exchange for the surface's halide", "what_changes": "the surface", "here": "amorphous Al₂O₃ with 7.2 F per nm²"}, {"series": "On surfaces of Al₂O₃ that end in a halide, a metal atom takes 1 Br in exchange for the surface's halide", "what_changes": "the face or the site", "here": "amorphous Al₂O₃ with 7.2 F per nm²"}, {"series": "On amorphous Al₂O₃ with 7.2 F per nm², one Al atom takes 1 of an anionic ligand in exchange for the surface's halide", "what_changes": "the ligand", "here": "Br"}, {"series": "On amorphous Al₂O₃ with 7.2 F per nm², one Al atom takes one Br after another", "what_changes": "their number", "here": 1}], "method": {"slab": "The slab was cut from a glass that the learned potential PET-MAD-S 1.6 quenched from the melt, and that r²SCAN+rVV10 relaxed to zero stress. Its lower part is held, and carries three split water molecules. That potential placed the water, and annealed the slab, and r²SCAN+rVV10 then chose among several forms. The top's F atoms took the places of the hydroxyls from four split water molecules. A search with that potential then led to a lower form of its top, which DFT confirmed and relaxed. For this record DFT relaxed all but the 52 held atoms of the slab's 103 (Al₃₆H₆O₅₃F₈), in a periodic cell of 10.36 by 10.70 Å at 90° (1.11 nm²) that is 30 Å high.", "dft": "Plane-wave PAW DFT in our DFT code, with a cutoff of 570 eV (around which the plane waves fade out), the Γ point alone, Gaussian smearing of 0.02 eV and a dipole correction. Each gas is one molecule in a box, at the same cutoff. Structures were converged on r²SCAN+rVV10's own forces, to 0.03 eV/Å unless a doubt says otherwise, by our optimiser, in which a learned potential only chooses the next point. Each energy is then a single point with a search for lower electronic states, magnetic ones included. The values in HSE06-D3(BJ), rev-vdW-DF2, RPBE and ωB97M-V are such single points on r²SCAN+rVV10's structures, and not those methods' own minima or saddles. RPBE has no dispersion term, so can put a state that dispersion binds, as it does a large adsorbed molecule, far too high.", "search": "Each changed surface was searched with the potential PET-MAD-S 1.6, learned from r²SCAN without spin, with D3(BJ) added, in 144 to 576 relaxations from random starts, short hot dynamics, ligands placed anew and hops of anions. Only forms in which every ligand is whole and bonded to the reacting atom, and no other metal atom has moved by over 1.6 Å, were counted. Those counts include a deeper search, from new starts and with more moves of anions, for the surface without its Al atom and 3 F. Molecules' shapes and spins were searched with the learned potential OrbMol-v2. DFT relaxed the lowest one or few of each, and its own lowest is given. A lower form may exist."}, "known_errors": ["This sort missed our check against the temperatures at which chlorosilanes and TiCl₄ begin to etch fluoride powders, which tests only an order. Over 17 cases, the energy of an atom's whole removal from one flat face in r²SCAN+rVV10 put 28 of 38 like pairs (74%) in the measured order, where the mark was 75% and chance gives 50%. Those cases rest on seven slabs, and no other ligand or sort of surface was tested.", "A search with twice the effort and another seed led DFT to a form of one of the changed surfaces over 0.1 eV lower in 11 of 46 repeated cases (by up to 1.33 eV). Those repeats were made without any deeper search. On halides, slabs with 1.5 to 2.1 times the atoms changed 12 cases' energies by 0.076 eV on average (2.1% of their mean size), and by at most 0.22. VASP, on the same structures and where it found the same total moments, changed 26 cases' energies by 0.035 eV on average (1.3% of their mean size), and by at most 0.18. A finer k-mesh changed 24 cases' energies by 0.007 eV on average (0.2% of their mean size), and by at most 0.08.", "With two or more ligands on the atom, one search alone can miss a far lower form. ", "Molecules and crystals passed our check of the changes between like cases, against measured or tabulated enthalpies, which include the vibrations that these energies lack. r²SCAN+rVV10's mean errors, with their shares of the enthalpies' mean size, were 0.17 eV (5%) for 19 sublimations of halides, 0.10 eV (9%) for 13 gaseous dimers and adducts, 0.31 eV (33%) for 9 gas reactions that each exchange two to four F for Cl (half of it from InF₃ alone) and 0.33 eV (35%) for 4 reactions that form gaseous acetylacetonates. In the first two groups its values mostly lie above the enthalpies. On r²SCAN+rVV10's structures the four shares were 4, 8, 50 and 52% in HSE06-D3(BJ); 11, 10, 39 and 46% in rev-vdW-DF2; 43, 42, 41 and 53% in RPBE; 4, 5, 35 and 24% in ωB97M-V.", "Energies are electronic ones, extrapolated to no smearing, with no zero-point, thermal or entropy terms and no spin–orbit coupling. They hold for this slab and coverage, and the slab's size wasn't varied for this case.", "These are differences between minima. No barrier was calculated, nor any decomposition of the ligands, and each gas is the one written molecule, though some would condense or form larger ones."], "doubts": ["This is one patch of 1.1 nm² of one glass, whose sites differ from each other and from other patches'."], "values": [{"quantity": "energy to take up the last ligand from its acid", "definition": "[the starting surface] + HBr → [the surface with 1 Br on its Al atom and 1 F fewer] + HF", "eV": {"r²SCAN+rVV10": 0.25, "HSE06-D3(BJ)": 0.09, "rev-vdW-DF2": 0.27, "RPBE": 0.33, "ωB97M-V": 0.21}, "agreement": "The 4 methods with dispersion agree on the sign, and span 0.18 eV, or 72% of r²SCAN+rVV10's value. RPBE, without dispersion, has the same sign as r²SCAN+rVV10."}, {"quantity": "energy for the atom to leave with its ligands", "definition": "[the surface with 1 Br on its Al atom and 1 F fewer] → [the surface without its Al atom and 3 F] + AlF₂Br", "eV": {"r²SCAN+rVV10": 3.29, "HSE06-D3(BJ)": 3.26, "rev-vdW-DF2": 2.74, "RPBE": 1.62, "ωB97M-V": 3.16}, "agreement": "The 4 methods with dispersion agree on the sign, and span 0.55 eV, or 17% of r²SCAN+rVV10's value. RPBE, without dispersion, has the same sign as r²SCAN+rVV10."}, {"quantity": "energy for the atom to leave as its plain halide", "definition": "[the starting surface] → [the surface without its Al atom and 3 F] + AlF₃", "eV": {"r²SCAN+rVV10": 3.32, "HSE06-D3(BJ)": 3.21, "rev-vdW-DF2": 2.76, "RPBE": 1.75, "ωB97M-V": 3.16}, "agreement": "The 4 methods with dispersion agree on the sign, and span 0.56 eV, or 17% of r²SCAN+rVV10's value. RPBE, without dispersion, has the same sign as r²SCAN+rVV10."}, {"quantity": "energy of the whole removal from this site", "definition": "[the starting surface] + HBr → [the surface without its Al atom and 3 F] + AlF₂Br + HF", "eV": {"r²SCAN+rVV10": 3.54, "HSE06-D3(BJ)": 3.35, "rev-vdW-DF2": 3.01, "RPBE": 1.94, "ωB97M-V": 3.37}, "agreement": "The 4 methods with dispersion agree on the sign, and span 0.53 eV, or 15% of r²SCAN+rVV10's value. RPBE, without dispersion, has the same sign as r²SCAN+rVV10."}, {"quantity": "dimerisation energy of the product", "definition": "2 AlF₂Br → (AlF₂Br)₂", "eV": {"r²SCAN+rVV10": -2.16, "HSE06-D3(BJ)": -2.01, "rev-vdW-DF2": -1.84, "RPBE": -1.49, "ωB97M-V": -2.05}, "agreement": "The 4 methods with dispersion agree on the sign, and span 0.32 eV, or 15% of r²SCAN+rVV10's value. RPBE, without dispersion, has the same sign as r²SCAN+rVV10."}, {"quantity": "energy to take up the last ligand from another reagent", "definition": "[the starting surface] + SiBr₄ → [the surface with 1 Br on its Al atom and 1 F fewer] + SiFBr₃", "eV": {"r²SCAN+rVV10": -0.3, "HSE06-D3(BJ)": -0.31, "rev-vdW-DF2": -0.22, "RPBE": -0.13, "ωB97M-V": -0.33}, "agreement": "The 4 methods with dispersion agree on the sign, and span 0.11 eV, or 37% of r²SCAN+rVV10's value. RPBE, without dispersion, has the same sign as r²SCAN+rVV10."}, {"quantity": "energy of the whole removal from this site by that reagent", "definition": "[the starting surface] + SiBr₄ → [the surface without its Al atom and 3 F] + AlF₂Br + SiFBr₃", "eV": {"r²SCAN+rVV10": 2.99, "HSE06-D3(BJ)": 2.95, "rev-vdW-DF2": 2.52, "RPBE": 1.49, "ωB97M-V": 2.83}, "agreement": "The 4 methods with dispersion agree on the sign, and span 0.47 eV, or 16% of r²SCAN+rVV10's value. RPBE, without dispersion, has the same sign as r²SCAN+rVV10."}], "states": {"about": "All of these are r²SCAN+rVV10's, unless a key names another method. An atom's number is its place in the cell, and a bonded neighbour is any atom within about 1.3 times the sum of the covalent radii. A slab's gap and edges are those of the whole thin slab at its k-points, surface states and underside included, so they aren't the material's own. Where a molecule has no bound empty level, its LUMO is a state of its box. The dipole is the whole cell's, and is positive where its positive end is on top. Numbers differ from state to state. Positions are those of the reacting atom, its ligands and their bonded neighbours, or of the atoms around a vacancy, with the vacuum along +z.", "each": [{"state": "the starting surface", "formula": "Al₃₆H₆O₅₃F₈", "bonded_neighbours_Å": {"Al84": "F101 1.64, F100 1.75, O86 1.78, O87 1.80"}, "bonds_that_tie_it_to_the_surface_Å": {"Al84": [1.75, 1.78, 1.8]}, "bader_charges_e": {"Al84": 2.6}, "gap_eV": {"r²SCAN+rVV10": 4.63, "HSE06-D3(BJ)": 5.66}, "band_edges_from_the_vacuum_eV": {"r²SCAN+rVV10": {"highest_filled": -8.27, "lowest_empty": -3.63}, "HSE06-D3(BJ)": {"highest_filled": -9.13, "lowest_empty": -3.47}}, "dipole_e_Å": -1.2, "positions_Å": "Al84 7.92 0.13 15.73; O86 7.71 1.89 15.75; O87 6.61 -0.63 14.77; F100 9.49 0.29 14.96; F101 8.12 -0.68 17.14"}, {"state": "the surface with 1 Br on its Al atom and 1 F fewer", "formula": "Al₃₆H₆O₅₃BrF₇", "other_starts_relaxed_by_dft_lie_higher_by_eV": [0.0, 0.1, 0.16], "bonded_neighbours_Å": {"Al84": "F100 1.75, O86 1.78, O87 1.80, Br103 2.24"}, "bonds_that_tie_it_to_the_surface_Å": {"Al84": [1.75, 1.78, 1.8]}, "ligands'_bonds_to_metal_atoms_Å": ["Br: Br103–Al84 2.24"], "rise_from_its_starting_place_Å": 0.03, "bader_charges_e": {"Al84": 2.54, "Br103": -0.79}, "gap_eV": {"r²SCAN+rVV10": 4.29, "HSE06-D3(BJ)": 5.03}, "band_edges_from_the_vacuum_eV": {"r²SCAN+rVV10": {"highest_filled": -7.87, "lowest_empty": -3.58}, "HSE06-D3(BJ)": {"highest_filled": -8.43, "lowest_empty": -3.4}}, "dipole_e_Å": -1.17, "positions_Å": "Al84 7.91 0.13 15.76; O86 7.70 1.90 15.75; O87 6.61 -0.63 14.77; F100 9.46 0.28 14.97; Br103 8.14 -0.96 17.70"}, {"state": "HBr", "formula": "HBr", "bonded_neighbours_Å": {"H1": "Br2 1.42"}, "bader_charges_e": {"H1": 0.13, "Br2": -0.13}}, {"state": "HF", "formula": "HF", "bonded_neighbours_Å": {"H1": "F2 0.92"}, "bader_charges_e": {"H1": 0.72, "F2": -0.72}}, {"state": "the surface without its Al atom and 3 F", "formula": "Al₃₅H₆O₅₃F₅", "other_starts_relaxed_by_dft_lie_higher_by_eV": [0.28, 0.71], "bonded_neighbours_Å": {"O84": "Al82 1.69, Al75 1.70", "Al82": "O74 1.68, O84 1.69, O53 1.78, O85 1.92", "Al72": "O74 1.68, O78 1.76, O70 1.80, O59 1.88", "O85": "Al60 1.76, Al51 1.79, Al82 1.92", "Al63": "O77 1.72, O52 1.79, O66 1.80, O48 1.81", "Al60": "O67 1.76, O85 1.76, O47 1.77, O48 1.79", "Al62": "O80 1.75, O67 1.79, O53 1.79, O69 1.83", "Al51": "O85 1.79, O38 1.80, O64 1.82, O59 1.85"}, "gap_eV": {"r²SCAN+rVV10": 4.07, "HSE06-D3(BJ)": 5.1}, "dipole_e_Å": -1.22, "positions_Å": "Al51 5.98 -0.50 11.75; Al60 8.16 1.92 12.06; Al62 6.11 3.45 13.72; Al63 11.06 1.40 13.57; Al72 7.09 -2.19 13.90; Al82 6.81 0.66 14.44; O84 8.17 1.27 15.23; O85 7.17 0.56 12.56"}, {"state": "AlF₂Br", "formula": "AlBrF₂", "bonded_neighbours_Å": {"Al1": "F2 1.63, F3 1.63, Br4 2.21"}, "bader_charges_e": {"Al1": 2.52, "F2": -0.87, "F3": -0.87, "Br4": -0.78}, "homo_lumo_gap_eV": {"r²SCAN+rVV10": 6.26, "HSE06-D3(BJ)": 6.83}, "positions_Å": "Al1 8.18 8.02 7.77; F2 8.98 8.34 6.39; F3 7.03 6.87 7.76; Br4 8.65 9.13 9.62"}, {"state": "AlF₃", "formula": "AlF₃", "bonded_neighbours_Å": {"Al1": "F4 1.63, F3 1.63, F2 1.63"}, "bader_charges_e": {"Al1": 2.6, "F4": -0.87}}, {"state": "(AlF₂Br)₂", "formula": "Al₂Br₂F₄", "bonded_neighbours_Å": {"Al1": "F2 1.63, F7 1.80, F3 1.80, Br4 2.21", "Al5": "F6 1.63, F7 1.80, F3 1.80, Br8 2.21"}, "bader_charges_e": {"Al1": 2.55, "Al5": 2.55, "F7": -0.9, "Br8": -0.78}}, {"state": "SiBr₄", "formula": "SiBr₄", "bonded_neighbours_Å": {"Si1": "Br4 2.19, Br3 2.19, Br5 2.19, Br2 2.19"}, "bader_charges_e": {"Si1": 2.72, "Br5": -0.68}}, {"state": "SiFBr₃", "formula": "SiBr₃F", "bonded_neighbours_Å": {"Si1": "F2 1.58, Br3 2.18, Br4 2.18, Br5 2.18"}, "bader_charges_e": {"Si1": 2.94, "F2": -0.86, "Br5": -0.69}}]}, "run_times": ["r²SCAN+rVV10 relaxation in our DFT code, with the learned potential PET-MAD choosing the steps, 11 runs (99 to 103 atoms): 34 to 123 s each on 16 vCPUs (AMD EPYC, Intel Xeon, Intel Xeon 6975P-C).", "r²SCAN+rVV10 single point in our DFT code, with a search for lower electronic states, 11 runs (99 to 103 atoms): 38 to 126 s each on 16 vCPUs (AMD EPYC, Intel Xeon).", "search for low forms with the learned potential PET-MAD and D3(BJ), 5 runs (99 to 103 atoms): 1,567 to 3,803 s each on 16 vCPUs (AMD EPYC).", "search for low forms with the learned potential PET-MAD and D3(BJ) (103 atoms): 2,153 s on 32 vCPUs (Intel Xeon).", "rev-vdW-DF2 single point in our DFT code, with a search for lower electronic states, 4 runs (99 to 103 atoms): 43 to 75 s each on 16 vCPUs (AMD EPYC, Intel Xeon).", "RPBE single point in our DFT code, with a search for lower electronic states, 4 runs (99 to 103 atoms): 21 to 74 s each on 16 vCPUs (AMD EPYC, Intel Xeon).", "HSE06-D3(BJ) single point in our DFT code, with a search for lower electronic states, 2 runs (99 to 103 atoms): 13 to 14 s each on one H200.", "ωB97M-V single point in our DFT code, with a search for lower electronic states, 2 runs (99 to 103 atoms): 22 to 26 s each on one H200.", "HSE06-D3(BJ) single point in our DFT code, with a search for lower electronic states, 2 runs (99 to 103 atoms): 144 to 328 s each on 16 vCPUs (AMD EPYC, Intel Xeon).", "ωB97M-V single point in our DFT code, with a search for lower electronic states, 2 runs (99 to 103 atoms): 531 to 844 s each on 16 vCPUs (Intel Xeon).", "search for a molecule's low forms with the learned potential OrbMol-v2, 7 runs (2 to 7 atoms): 9 to 21 s each on 8 vCPUs (AMD EPYC, Intel Xeon).", "r²SCAN+rVV10 relaxation of a molecule in our DFT code, with the learned potential OrbMol-v2 choosing the steps, 7 runs (2 to 8 atoms): 12 to 37 s each on 16 vCPUs (AMD EPYC, Intel Xeon).", "r²SCAN+rVV10 single point of a molecule in our DFT code, with a search for lower electronic states, 6 runs (2 to 5 atoms): 29 to 37 s each on 8 vCPUs (AMD EPYC).", "rev-vdW-DF2 single point of a molecule in our DFT code, with a search for lower electronic states, 6 runs (2 to 5 atoms): 18 to 25 s each on 8 vCPUs (AMD EPYC).", "RPBE single point of a molecule in our DFT code, with a search for lower electronic states, 6 runs (2 to 5 atoms): 9 to 25 s each on 8 vCPUs (AMD EPYC).", "HSE06-D3(BJ) single point of a molecule in our DFT code, with a search for lower electronic states, 4 runs (2 to 4 atoms): 19 to 49 s each on 8 vCPUs (AMD EPYC).", "ωB97M-V single point of a molecule in our DFT code, with a search for lower electronic states, 4 runs (2 to 4 atoms): 59 to 126 s each on 8 vCPUs (AMD EPYC).", "r²SCAN+rVV10 single point of a molecule in our DFT code, with a search for lower electronic states (8 atoms): 65 s on 16 vCPUs (Intel Xeon).", "rev-vdW-DF2 single point of a molecule in our DFT code, with a search for lower electronic states (8 atoms): 24 s on 16 vCPUs (Intel Xeon).", "RPBE single point of a molecule in our DFT code, with a search for lower electronic states (8 atoms): 21 s on 16 vCPUs (Intel Xeon).", "HSE06-D3(BJ) single point of a molecule in our DFT code, with a search for lower electronic states, 3 runs (5 to 8 atoms): 9 to 11 s each on one H200.", "ωB97M-V single point of a molecule in our DFT code, with a search for lower electronic states, 2 runs (5 to 8 atoms): 13 to 17 s each on one H200.", "ωB97M-V single point of a molecule in our DFT code, with a search for lower electronic states (5 atoms): 17 s on one H100."]}